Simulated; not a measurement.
{"formula": "CdP2O6", "space_group": "C2/c", "property": "refractive index and optical absorption", "method": {"name": "r²SCAN by independent particles, moved to HSE06's gap, without excitons, local fields, phonons or spin–orbit coupling", "program": "dft", "known_error": "In our tests on 54 crystals with direct gaps over 1.2 eV, it missed the refractive index measured below the gap by 3% on average, while Abbe numbers were about a quarter too high, and absorption near the edge was often only half the measured."}, "notes": ["The onsets share the error of HSE06's gap. In our tests on 19 crystals other than halides to which it gave over 6 eV, HSE06 missed the measured gap, mostly an edge of absorption, by 0.65 eV on average, and was usually too narrow.", "The remaining notes are on the crystal's structure and ground state.", "A real form can lie above another if it is made at high pressure or temperature. DFT can also misrank two forms, as r²SCAN puts rutile above anatase, and hcp Co above bcc.", "The gap in r²SCAN is typically 20 to 30% too narrow, by our tests."], "values": {"refractive_index_at_long_wavelengths": 1.6, "electronic_permittivity": 2.55, "refractive_index_at_589_nm": 1.61, "refractive_index_at_589_nm_by_polarisation": {"at 43° from a": 1.6, "along b": 1.61, "at 13° from c": 1.62}, "birefringence_at_long_wavelengths": 0.021, "birefringence_at_589_nm": 0.022, "abbe_number": 75, "onset_of_direct_absorption_at_1_per_μm_eV": 6.93, "onset_above_band_gap_eV": 0.79, "onset_of_direct_absorption_at_10_per_μm_eV": 7.78, "direct_absorption_at_589_nm_per_μm": 0, "efficiency_of_an_ideal_solar_cell_0.5_μm_thick_by_direct_absorption_percent": 0.0}, "structure": {"cell": {"a": 12.498, "b": 8.648, "c": 10.473, "beta": 119.87}, "sites": [["Cd", "4c", 0.25, 0.25, 0], ["Cd", "4e", 0, 0.5356, 0.25], ["P", "8f", 0.0074, 0.2304, 0.4778], ["P", "8f", 0.1892, 0, 0.6899], ["O", "8f", 0.0415, 0.2584, 0.9184], ["O", "8f", 0.0489, 0.3633, 0.4257], ["O", "8f", 0.0931, 0.1361, 0.163], ["O", "8f", 0.1175, 0.1077, 0.5483], ["O", "8f", 0.2064, 0.4308, 0.8239], ["O", "8f", 0.219, 0.079, 0.8277]], "relaxed_in": "r²SCAN", "starting_structure": "a measured one from the Crystallography Open Database"}, "ground_state": {"method": "r²SCAN", "program": "dft", "energy_above_hull_meV_per_atom": 7, "magnetic_order": "none"}, "notes_on_the_results": {"notes": ["Every transition is moved up by 1.21 eV, which makes the least direct gap 6.14 eV, as in HSE06. That is also its band gap.", "The transition across r²SCAN's least direct gap, at Γ, is forbidden or nearly so: its Kane energy 2|p|²/m is under 0.01 eV. The first transition at that point whose mean Kane energy is 1 eV or more lies 1.52 eV higher.", "Direct absorption that is under 1 per μm, but can still matter in a thick piece, begins at the least direct gap of 6.14 eV.", "Some polarisation reaches 1 per μm at 6.85 eV, and at 7.09 eV all of them do, a spread of 0.23 eV. The first polarisation lies at 22° from c and the last along b, 90° apart.", "Up to 13 eV, the mean ε₂, smoothed by 0.1 eV, has a peak of 3.6 at 11.2 eV.", "The remaining notes are on the crystal's structure and ground state.", "The crystal lies 7 meV per atom above another structure of this formula, one from the Materials Project in space group Pbca."]}, "run_times": {"this_property": ["HSE06 single point with band energies (36 atoms, 15 k-points, bands at 6 k-points): 28 s on 16 vCPUs (AMD EPYC).", "r²SCAN single point with independent-particle optics (36 atoms, 45 k-points, 238 bands, k·p interpolation between the k-points): 40 s on 16 vCPUs (AMD EPYC).", "r²SCAN single point with independent-particle optics (36 atoms, 45 k-points, 1 k-point for the optics, 67 empty bands): 12 s on 16 vCPUs (AMD EPYC).", "Together these used 21 vCPU-minutes."]}}